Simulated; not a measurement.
{"formula": "MnS2", "space_group": "Pa-3", "property": "the elastic constants, and the bulk, shear and Young's moduli", "method": {"name": "small strains, starting from the crystal as relaxed in r²SCAN+rVV10", "program": "our DFT code", "run_in": "r²SCAN+rVV10", "as_run": ["Our DFT code strained the relaxed crystal, in r²SCAN+rVV10."], "in_general": "The cell is strained slightly along each independent direction, its atoms are relaxed, and the elastic constants are read from the stresses, in the ground state's own method and magnetic order. The moduli are Hill's means for a dense polycrystal at 0 K. They say how a perfect crystal gives at first, and nothing of when it yields or breaks. Our DFT code, VASP or ABINIT gives the forces and stresses, and our own scripts fit the constants to them. Outside our DFT code they also relax the atoms, and they correct VASP's stress for its cutoff."}, "notes": ["Our DFT code strained the relaxed crystal, in r²SCAN+rVV10."], "structure": {"cell": {"a": 6.024}, "sites": [["Mn", "4a", 0, 0, 0], ["S", "8c", 0.3998, 0.3998, 0.3998]], "relaxed_in": "r²SCAN+rVV10", "starting_structure": "a measured one from the Crystallography Open Database"}, "values": {"bulk_modulus_in_GPa": 68, "shear_modulus_in_GPa": 41, "Young's_modulus_in_GPa": 102}, "notes_on_the_results": {"notes": ["Elastic constants in GPa (atoms relaxed under strains of about 1%, averaged over magnetic domains): C₁₁ = 128, C₁₂ = 38.3, C₄₄ = 38.1.", "A polycrystal, by Hill's mean: bulk modulus 68.3 GPa, shear modulus 40.7 GPa, Young's modulus 102 GPa, Poisson's ratio 0.25."]}, "run_times": {"this_calculation": ["Our DFT code, r²SCAN+rVV10 relaxation in a fixed cell for the elastic constants, 7 runs (24 atoms, 144 k-points, spin-polarised): from 1.8 min (2 steps) to 7.0 min (5 steps) on 16 vCPUs, summing to 29 min."]}}